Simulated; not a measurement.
{"formula": "Mn3Al2Si3O12", "space_group": "Ia-3d", "property": "magnetic order and moments", "units": {"net spin moment": "μB per formula unit", "spin moment of Mn": "μB"}, "notes": ["An atom's calculated moment is the spin within a sphere whose radius is about 0.4 of its shortest bond. That isn't what is measured: in an ionic crystal it leaves out part of the ion's spin, a tenth in one test. So no difference from a measured moment is worked out.", "The measured volume is a single paper's, mostly at room temperature, and other papers' can differ from it by 1 or 2%.", "A ground state's magnetic order is among collinear orders.", "A ground state's net spin moment is of the spins alone.", "A ground state's spin moment of Mn is of the spin within an atomic sphere.", "A hybrid's magnetic order is among a few collinear orders from r²SCAN's search.", "The starting structure is a measured one from the Crystallography Open Database, with 80 atoms in the primitive cell.", "The ground states with a U are in r²SCAN+U (U = 1.7 eV on Mn) and PBE+U (U = 3.9 eV on Mn).", "Each ground state has the lowest of a few collinear magnetic orders, which needn't be the real crystal's.", "A method without structure_from relaxed the crystal itself. Its time sums all of its runs on this crystal, with any search of magnetic orders. A method with structure_from starts from that ground state, whose runs its time leaves out, and so does one with relaxed_again_from, which then relaxes the crystal by its own method. Runs on elements and free atoms, which many crystals share, are mostly left out too. Machines differ, so like runs' times can differ severalfold. K-points are counted before symmetry."], "caution": "Some of these results are doubtful; see the notes after them.", "calculated": {"the local density approximation": [{"method": "LDA", "program": "our DFT code", "qualified_as": {"net spin moment": "in its own antiferromagnetic order"}, "values": {"magnetic order": "antiferromagnetic", "net spin moment": 0.0, "spin moment of Mn": 4.17}, "volume_above_measured_percent": -3.5, "vCPU_hours": 3.9, "longest_run": "Our DFT code, LDA single point with band energies (80 atoms, 4×4×4 k-mesh, bands at 56 k-points, spin-polarised): 4.5 min on 16 vCPUs (AMD EPYC)"}], "GGAs": [{"method": "AM05", "program": "VASP 6.6.1", "qualified_as": {"net spin moment": "in its own antiferromagnetic order"}, "caution": "Some of these results are doubtful; see the notes after them.", "values": {"magnetic order": "antiferromagnetic", "net spin moment": 0.0, "spin moment of Mn": 4.23}, "volume_above_measured_percent": 0.3, "notes_on_the_results": {"notes": ["By our own fit to the orders' energies, the Mn–Mn pairs at 3.56 Å favour opposed spins, yet this order has 1/3 of them parallel. So a non-collinear order, which this search leaves out, may be lower."]}}, {"method": "BLYP", "program": "our DFT code", "qualified_as": {"net spin moment": "in its own antiferromagnetic order"}, "caution": "Some of these results are doubtful; see the notes after them.", "values": {"magnetic order": "antiferromagnetic", "net spin moment": 0.0, "spin moment of Mn": 4.26}, "volume_above_measured_percent": 5.5, "vCPU_hours": 2.8, "longest_run": "Our DFT code, BLYP single point with band energies (80 atoms, 4×4×4 k-mesh, bands at 13 k-points, spin-polarised): 80 s on 16 vCPUs (Intel Xeon)", "notes_on_the_results": {"notes": ["By our own fit to the orders' energies, the Mn–Mn pairs at 3.62 Å favour opposed spins, yet this order has 1/3 of them parallel. So a non-collinear order, which this search leaves out, may be lower."]}}, {"method": "PBE", "program": "our DFT code", "qualified_as": {"net spin moment": "in its own antiferromagnetic order"}, "values": {"magnetic order": "antiferromagnetic", "net spin moment": 0.0, "spin moment of Mn": 4.25}, "volume_above_measured_percent": 3.0, "vCPU_hours": 2.9, "longest_run": "Our DFT code, PBE single point with band energies (80 atoms, 4×4×4 k-mesh, bands at 24 k-points, spin-polarised): 1.9 min on 16 vCPUs (AMD EPYC)"}, {"method": "PBEsol", "program": "our DFT code", "qualified_as": {"net spin moment": "in its own antiferromagnetic order"}, "values": {"magnetic order": "antiferromagnetic", "net spin moment": 0.0, "spin moment of Mn": 4.21}, "volume_above_measured_percent": -0.3, "vCPU_hours": 2.8, "longest_run": "Our DFT code, PBEsol single point with band energies (80 atoms, 4×4×4 k-mesh, bands at 25 k-points, spin-polarised): 1.9 min on 16 vCPUs (Intel Xeon)"}, {"method": "revPBE", "program": "our DFT code", "qualified_as": {"net spin moment": "in its own antiferromagnetic order"}, "values": {"magnetic order": "antiferromagnetic", "net spin moment": 0.0, "spin moment of Mn": 4.28}, "volume_above_measured_percent": 5.2, "vCPU_hours": 3.6, "longest_run": "Our DFT code, revPBE single point with band energies (80 atoms, 4×4×4 k-mesh, bands at 9 k-points, spin-polarised): 2.6 min on 16 vCPUs (Intel Xeon)"}, {"method": "RPBE", "program": "our DFT code", "qualified_as": {"net spin moment": "in its own antiferromagnetic order"}, "values": {"magnetic order": "antiferromagnetic", "net spin moment": 0.0, "spin moment of Mn": 4.29}, "volume_above_measured_percent": 5.9, "vCPU_hours": 3.0, "longest_run": "Our DFT code, RPBE single point (80 atoms, 4×4×4 k-mesh, spin-polarised): 1.8 min on 16 vCPUs (Intel Xeon)"}], "GGAs with dispersion forces": [{"method": "BEEF-vdW", "program": "VASP 6.6.1", "qualified_as": {"net spin moment": "in its own antiferromagnetic order"}, "values": {"magnetic order": "antiferromagnetic", "net spin moment": 0.0, "spin moment of Mn": 4.3}, "volume_above_measured_percent": 3.6}, {"method": "optB86b-vdW", "program": "VASP 6.6.1", "qualified_as": {"net spin moment": "in its own antiferromagnetic order"}, "caution": "Some of these results are doubtful; see the notes after them.", "values": {"magnetic order": "antiferromagnetic", "net spin moment": 0.0, "spin moment of Mn": 4.25}, "volume_above_measured_percent": 1.1, "notes_on_the_results": {"notes": ["By our own fit to the orders' energies, the Mn–Mn pairs at 3.57 Å favour opposed spins, yet this order has 1/3 of them parallel. So a non-collinear order, which this search leaves out, may be lower."]}}, {"method": "optB88-vdW", "program": "VASP 6.6.1", "qualified_as": {"net spin moment": "in its own antiferromagnetic order"}, "caution": "Some of these results are doubtful; see the notes after them.", "values": {"magnetic order": "antiferromagnetic", "net spin moment": 0.0, "spin moment of Mn": 4.25}, "volume_above_measured_percent": 1.8, "notes_on_the_results": {"notes": ["By our own fit to the orders' energies, the Mn–Mn pairs at 3.58 Å favour opposed spins, yet this order has 1/3 of them parallel. So a non-collinear order, which this search leaves out, may be lower."]}}, {"method": "PBE+D3", "program": "our DFT code", "qualified_as": {"net spin moment": "in its own antiferromagnetic order"}, "caution": "Some of these results are doubtful; see the notes after them.", "values": {"magnetic order": "antiferromagnetic", "net spin moment": 0.0, "spin moment of Mn": 4.24}, "volume_above_measured_percent": 0.6, "vCPU_hours": 2.9, "longest_run": "Our DFT code, PBE+D3 single point with band energies (80 atoms, 4×4×4 k-mesh, bands at 25 k-points, spin-polarised): 1.7 min on 16 vCPUs (AMD EPYC)"}, {"method": "rev-vdW-DF2", "program": "VASP 6.6.1", "qualified_as": {"net spin moment": "in its own antiferromagnetic order"}, "values": {"magnetic order": "antiferromagnetic", "net spin moment": 0.0, "spin moment of Mn": 4.24}, "volume_above_measured_percent": 1.3}, {"method": "revPBE+D3", "program": "our DFT code", "qualified_as": {"net spin moment": "in its own antiferromagnetic order"}, "caution": "Some of these results are doubtful; see the notes after them.", "values": {"magnetic order": "antiferromagnetic", "net spin moment": 0.0, "spin moment of Mn": 4.25}, "volume_above_measured_percent": 0.4, "vCPU_hours": 3.0, "longest_run": "Our DFT code, revPBE+D3 single point with band energies (80 atoms, 4×4×4 k-mesh, bands at 25 k-points, spin-polarised): 1.7 min on 16 vCPUs (AMD EPYC)"}, {"method": "rVV10", "program": "VASP 6.6.1", "qualified_as": {"net spin moment": "in its own antiferromagnetic order"}, "values": {"magnetic order": "antiferromagnetic", "net spin moment": 0.0, "spin moment of Mn": 4.24}, "volume_above_measured_percent": 3.4}, {"method": "vdW-DF-cx", "program": "VASP 6.6.1", "qualified_as": {"net spin moment": "in its own antiferromagnetic order"}, "caution": "Some of these results are doubtful; see the notes after them.", "values": {"magnetic order": "antiferromagnetic", "net spin moment": 0.0, "spin moment of Mn": 4.24}, "volume_above_measured_percent": 0.6, "notes_on_the_results": {"notes": ["By our own fit to the orders' energies, the Mn–Mn pairs at 3.56 Å favour opposed spins, yet this order has 1/3 of them parallel. So a non-collinear order, which this search leaves out, may be lower."]}}, {"method": "vdW-DF2", "program": "VASP 6.6.1", "qualified_as": {"net spin moment": "in its own antiferromagnetic order"}, "caution": "Some of these results are doubtful; see the notes after them.", "values": {"magnetic order": "antiferromagnetic", "net spin moment": 0.0, "spin moment of Mn": 4.27}, "volume_above_measured_percent": 6.7, "notes_on_the_results": {"notes": ["By our own fit to the orders' energies, the Mn–Mn pairs at 3.63 Å favour opposed spins, yet this order has 1/3 of them parallel. So a non-collinear order, which this search leaves out, may be lower."]}}, {"method": "vdW-DF3-opt2", "program": "VASP 6.6.1", "qualified_as": {"net spin moment": "in its own antiferromagnetic order"}, "values": {"magnetic order": "antiferromagnetic", "net spin moment": 0.0, "spin moment of Mn": 4.24}, "volume_above_measured_percent": 0.8}], "meta-GGAs": [{"method": "LAK", "program": "VASP 6.6.1", "qualified_as": {"net spin moment": "in its own antiferromagnetic order"}, "values": {"magnetic order": "antiferromagnetic", "net spin moment": 0.0, "spin moment of Mn": 4.35}, "volume_above_measured_percent": 1.3}, {"method": "MS2", "program": "VASP 6.6.1", "qualified_as": {"net spin moment": "in its own antiferromagnetic order"}, "values": {"magnetic order": "antiferromagnetic", "net spin moment": 0.0, "spin moment of Mn": 4.28}, "volume_above_measured_percent": -0.5}, {"method": "revTPSS", "program": "VASP 6.6.1", "qualified_as": {"magnetic order": "undecided"}, "values": {"magnetic order": "ferromagnetic", "net spin moment": 15.0, "spin moment of Mn": 4.27}, "volume_above_measured_percent": 0.7}, {"method": "r²SCAN", "program": "our DFT code", "qualified_as": {"net spin moment": "in its own antiferromagnetic order"}, "values": {"magnetic order": "antiferromagnetic", "net spin moment": 0.0, "spin moment of Mn": 4.32}, "volume_above_measured_percent": -0.1, "vCPU_hours": 3.7, "longest_run": "Our DFT code, r²SCAN single point with band energies (80 atoms, 4×4×4 k-mesh, bands at 14 k-points, spin-polarised): 96 s on 16 vCPUs (AMD EPYC)"}, {"method": "r²SCAN", "program": "VASP 6.6.1", "qualified_as": {"net spin moment": "in its own antiferromagnetic order"}, "values": {"magnetic order": "antiferromagnetic", "net spin moment": 0.0, "spin moment of Mn": 4.32}, "volume_above_measured_percent": -0.1}, {"method": "r²SCAN+D3", "program": "our DFT code", "qualified_as": {"net spin moment": "in its own antiferromagnetic order"}, "caution": "Some of these results are doubtful; see the notes after them.", "values": {"magnetic order": "antiferromagnetic", "net spin moment": 0.0, "spin moment of Mn": 4.31}, "volume_above_measured_percent": -1.2, "vCPU_hours": 3.7, "longest_run": "Our DFT code, r²SCAN+D3 single point with band energies (80 atoms, 4×4×4 k-mesh, bands at 24 k-points, spin-polarised): 2.0 min on 16 vCPUs (AMD EPYC)"}, {"method": "r²SCAN+D4", "program": "our DFT code", "qualified_as": {"net spin moment": "in its own antiferromagnetic order"}, "values": {"magnetic order": "antiferromagnetic", "net spin moment": 0.0, "spin moment of Mn": 4.32}, "volume_above_measured_percent": -0.9, "vCPU_hours": 3.7, "longest_run": "Our DFT code, r²SCAN+D4 single point with band energies (80 atoms, 4×4×4 k-mesh, bands at 24 k-points, spin-polarised): 1.7 min on 16 vCPUs (AMD EPYC)"}, {"method": "r²SCAN+rVV10", "program": "our DFT code", "qualified_as": {"net spin moment": "in its own antiferromagnetic order"}, "values": {"magnetic order": "antiferromagnetic", "net spin moment": 0.0, "spin moment of Mn": 4.31}, "volume_above_measured_percent": -0.9, "vCPU_hours": 3.6, "longest_run": "Our DFT code, r²SCAN+rVV10 single point with band energies (80 atoms, 4×4×4 k-mesh, bands at 17 k-points, spin-polarised): 1.8 min on 16 vCPUs (AMD EPYC)"}, {"method": "SCAN", "program": "VASP 6.6.1", "qualified_as": {"net spin moment": "in its own antiferromagnetic order"}, "values": {"magnetic order": "antiferromagnetic", "net spin moment": 0.0, "spin moment of Mn": 4.32}, "volume_above_measured_percent": -0.7}], "functionals with a Hubbard U": [{"method": "PBE+U", "program": "our DFT code", "qualified_as": {"magnetic order": "undecided", "net spin moment": "in its own antiferromagnetic order"}, "values": {"magnetic order": "antiferromagnetic", "net spin moment": 0.0, "spin moment of Mn": 4.36}, "volume_above_measured_percent": 3.9, "vCPU_hours": 3.2, "longest_run": "Our DFT code, PBE+U single point with band energies (80 atoms, 4×4×4 k-mesh, bands at 14 k-points, spin-polarised): 91 s on 16 vCPUs (AMD EPYC)"}, {"method": "r²SCAN+U", "program": "our DFT code", "qualified_as": {"magnetic order": "undecided", "net spin moment": "in its own antiferromagnetic order"}, "values": {"magnetic order": "antiferromagnetic", "net spin moment": 0.0, "spin moment of Mn": 4.36}, "volume_above_measured_percent": 0.2, "vCPU_hours": 2.5, "H100_GPU_hours": 0.0062, "longest_run": "Our DFT code, r²SCAN+U single point (80 atoms, 4×4×4 k-mesh, spin-polarised): 7.1 min on 4 vCPUs (Intel Xeon Platinum 8375C)"}], "hybrid functionals": [{"method": "B3LYP", "program": "our DFT code", "qualified_as": {"net spin moment": "in its own antiferromagnetic order"}, "values": {"magnetic order": "antiferromagnetic", "net spin moment": 0.0, "spin moment of Mn": 4.35}, "volume_above_measured_percent": 2.2, "vCPU_hours": 16, "longest_run": "Our DFT code, B3LYP single point (80 atoms, 2×2×2 k-mesh, spin-polarised): 6.7 min on 32 vCPUs (AMD EPYC)"}, {"method": "HSE06", "program": "our DFT code", "qualified_as": {"net spin moment": "in its own antiferromagnetic order"}, "values": {"magnetic order": "antiferromagnetic", "net spin moment": 0.0, "spin moment of Mn": 4.36}, "volume_above_measured_percent": 0.0, "vCPU_hours": 17, "longest_run": "Our DFT code, HSE06 single point (80 atoms, 2×2×2 k-mesh, spin-polarised): 11 min on 32 vCPUs (Intel Xeon)"}, {"method": "HSE06+D3", "program": "our DFT code", "qualified_as": {"net spin moment": "in its own antiferromagnetic order"}, "caution": "Some of these results are doubtful; see the notes after them.", "values": {"magnetic order": "antiferromagnetic", "net spin moment": 0.0, "spin moment of Mn": 4.34}, "volume_above_measured_percent": -2.4, "vCPU_hours": 18, "longest_run": "Our DFT code, HSE06+D3 single point (80 atoms, 2×2×2 k-mesh, spin-polarised): 8.9 min on 32 vCPUs (Intel Xeon)"}, {"method": "HSEsol", "program": "our DFT code", "qualified_as": {"net spin moment": "in its own antiferromagnetic order"}, "values": {"magnetic order": "antiferromagnetic", "net spin moment": 0.0, "spin moment of Mn": 4.33}, "volume_above_measured_percent": -2.2, "vCPU_hours": 43, "longest_run": "Our DFT code, HSEsol relaxation (80 atoms, 2×2×2 k-mesh, spin-polarised, 5 steps): 22 min on 32 vCPUs (Intel Xeon)"}, {"method": "PBE0", "program": "our DFT code", "qualified_as": {"net spin moment": "in its own antiferromagnetic order"}, "values": {"magnetic order": "antiferromagnetic", "net spin moment": 0.0, "spin moment of Mn": 4.36}, "volume_above_measured_percent": -0.1, "vCPU_hours": 13, "longest_run": "Our DFT code, PBE0 single point (80 atoms, 2×2×2 k-mesh, spin-polarised): 6.0 min on 32 vCPUs (AMD EPYC)"}, {"method": "r²SCAN0", "program": "our DFT code", "qualified_as": {"net spin moment": "in its own antiferromagnetic order"}, "values": {"magnetic order": "antiferromagnetic", "net spin moment": 0.0, "spin moment of Mn": 4.38}, "volume_above_measured_percent": -1.7, "vCPU_hours": 26, "longest_run": "Our DFT code, r²SCAN0 relaxation (80 atoms, 2×2×2 k-mesh, spin-polarised, 4 steps): 15 min on 32 vCPUs (AMD EPYC)"}, {"method": "r²SCANh", "program": "our DFT code", "qualified_as": {"net spin moment": "in its own antiferromagnetic order"}, "values": {"magnetic order": "antiferromagnetic", "net spin moment": 0.0, "spin moment of Mn": 4.35}, "volume_above_measured_percent": -0.8, "vCPU_hours": 23, "longest_run": "Our DFT code, r²SCANh relaxation (80 atoms, 2×2×2 k-mesh, spin-polarised, 4 steps): 16 min on 32 vCPUs (AMD EPYC)"}]}, "without_a_value": [{"methods": ["OFR2 in VASP"], "why": "Our set-up doesn't run it."}], "notes_on_the_results": {"notes_on_several_methods": [{"methods": ["PBE+D3", "revPBE+D3", "r²SCAN+D3", "HSE06+D3"], "note": "D3's coefficients change steeply with this crystal's size, which may have given it a false cell, energy, modulus or magnetic order."}]}}